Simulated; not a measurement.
{"formula": "Sc5GaSb2", "space_group": "I4/mcm", "property": "relaxed structure and formation energy", "method": {"name": "r²SCAN", "program": "dft", "known_error": "On compounds other than oxides and halides in our tests, it missed measured formation enthalpies by 0.06 eV per atom and volumes by 1.6% on average. Its competing phases and elements may have used any of our builds. Put on one zero, their energies agreed within 0.13 meV per atom in nine of ten, but about one magnetic run in fifty ended in another state."}, "notes": ["A learned potential took the relaxation's first steps, and DFT finished it. No distortion of lower symmetry was looked for, except any that an order of spins or orbitals brings, so the crystal may be unstable against one.", "The values with spin–orbit coupling rest on a further run, with no atom moved and the spins started along c. All the others leave it out.", "The hull is built from a list of measured and predicted phases of these elements, in the same method. Most of those were relaxed by a learned potential and then loosely by DFT, which in a few left the potential's cell as it was.", "In our tests the cohesive energies of 22 transition metals missed by 0.4 eV per atom on average, and a compound carries its elements' errors in proportion.", "The states at the Fermi level are averaged over about 0.1 eV.", "A label such as Sc1 counts that element's sites, in the structure's order.", "The formation energy is relative to hcp Sc (ferromagnetic in r²SCAN, unlike the real metal; the moments lower that metal by about 40 meV per Sc atom), α-Ga and rhombohedral Sb.", "Our list of phases has no other structure of this formula, so none was compared.", "r²SCAN can give a metal moments that are too large, or that the real one lacks, and can choose the wrong order."], "structure": {"cell": {"a": 11.131, "c": 5.687}, "sites": [["Sc", "4b", 0, 0.5, 0.25], ["Sc", "16k", 0.0767, 0.2118, 0], ["Ga", "4a", 0, 0, 0.25], ["Sb", "8h", 0.1615, 0.6615, 0]], "relaxed_in": "r²SCAN", "before_relaxation": {"source": "a guess, made by putting other elements into another crystal's structure, and relaxing or resizing it with learned potentials", "space_group": "I4/mcm", "cell": {"a": 11.095, "c": 5.676}, "sites": [["Sc", "4b", 0, 0.5, 0.25], ["Sc", "16k", 0.0755, 0.2123, 0], ["Ga", "4a", 0, 0, 0.25], ["Sb", "8h", 0.1624, 0.6624, 0]]}}, "values": {"formation_energy_eV_per_atom": -0.865, "energy_above_hull_meV_per_atom": 0, "cohesive_energy_eV_per_atom": 4.37, "band_gap_eV": 0.0, "states_at_fermi_level_per_eV_per_atom": 0.59, "unenhanced_sommerfeld_coefficient_mJ_per_K2_per_mol_of_atoms": 1.38, "density_g_per_cm3": 5.07, "volume_Å3_per_atom": 22.02, "magnetic_order": "ferromagnetic", "kind_of_order_is_decided_in_this_method": true, "net_moment_μB_per_formula_unit": 4.01, "formation_energy_with_spin_orbit_eV_per_atom": -0.864, "band_gap_with_spin_orbit_eV": 0.0, "states_at_fermi_level_with_spin_orbit_per_eV_per_atom": 0.59, "dimensions_of_bonding": 3, "is_polar": false, "nearest_neighbours_Å": {"Ga–Ga": 2.84, "Sc–Sc": 2.84, "Sc–Ga": 2.88, "Sc–Sb": 2.91}, "neighbours": {"Sc1": "10 Sc (2 at 2.84 and 8 at 3.61 Å) and 4 Sb at 2.91 Å", "Sc2": "2 Ga at 2.88 Å, 4 Sb (1 at 2.97, 1 at 3.00 and 2 at 3.31 Å) and 9 Sc at 3.32 to 3.61 Å", "Ga": "2 Ga at 2.84 Å and 8 Sc at 2.88 Å", "Sb": "10 Sc at 2.91 to 3.31 Å"}, "shortest_distances_of_other_pairs_Å": {"Sb–Sb": 3.98}, "lowest_mixture_of_other_formulas": [{"formula": "Sc10Ga3Sb3", "space_group": "P-62m", "share_of_atoms": 0.667, "formation_energy_eV_per_atom": -0.806, "structure_is_from": "Alexandria"}, {"formula": "Sc5Sb3", "space_group": "Pnma", "share_of_atoms": 0.333, "formation_energy_eV_per_atom": -0.973, "structure_is_from": "the Materials Project"}], "energy_above_that_mixture_meV_per_atom": -3}, "notes_on_the_results": {"notes": ["The relaxed crystal is itself among the listed phases, one built by analogy with a form of Ti₅GaSb₂."]}, "run_times": {"relaxation_and_ground_state": ["The learned potential PET-MAD, first guess at the structure, which DFT may not use (16 atoms): 9 s on 4 vCPUs (Intel Xeon).", "r²SCAN single point, 2 runs (16 atoms): 15 s (160 k-points, light settings) and 27 s (24 k-points, spin-polarised) on 4 vCPUs (AMD EPYC).", "r²SCAN single point, 9 runs (spin-polarised): from 14 s (16 atoms, 160 k-points, light settings) to 35 s (32 atoms, 80 k-points, light settings) on 16 vCPUs (AMD EPYC), summing to 3.8 min.", "r²SCAN relaxation, 4 runs (spin-polarised): from 27 s (16 atoms, 160 k-points, 5 steps) to 1.8 min (32 atoms, 72 k-points, 5 steps) on 16 vCPUs (AMD EPYC), summing to 4.3 min.", "r²SCAN single point, 3 runs (16 atoms, 160 k-points, spin-polarised, light settings): 78 s to 2.5 min each on 16 vCPUs (AMD EPYC), summing to 6.2 min.", "r²SCAN single point with band energies (16 atoms, 320 k-points, bands at 82 k-points, spin-polarised): 49 s on 16 vCPUs (AMD EPYC).", "r²SCAN single point with density of states (16 atoms, 81 k-points, 648-point k-mesh for the density of states, spin-polarised): 28 s on 16 vCPUs (AMD EPYC).", "r²SCAN+SOC single point with density of states (16 atoms, 81 k-points, 648-point k-mesh for the density of states): 91 s on 16 vCPUs (AMD EPYC).", "Together these used 4.6 vCPU-hours."]}}